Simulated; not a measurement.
{"formula": "Rb2ThSi3O9", "space_group": "P6_3/m", "property": "spin–orbit splittings at the band edges", "method": {"name": "r²SCAN with spin–orbit coupling", "program": "dft", "known_error": "In our tests on 11 semiconductors with no atom heavier than tellurium, r²SCAN's split-off energies were typically 5% under the measured ones (in Carrier and Wei, arXiv:cond-mat/0403409), while its gaps are usually too narrow, and its spin splittings have had only one test against measurement (Sakano et al., arXiv:1205.3005)."}, "notes": ["The bands, and so the gap, were made self-consistent with spin–orbit coupling, with no atom moved.", "The crystal has an inversion, which with time reversal keeps every level twofold, so no band's spins are split.", "The remaining notes are on the crystal's structure and ground state.", "The gap in r²SCAN is typically 20 to 30% too narrow, by our tests."], "structure": {"cell": {"a": 7.312, "c": 10.644}, "sites": [["Rb", "4f", "1/3", "2/3", 0.0566], ["Th", "2b", 0, 0, 0], ["Si", "6h", 0.4013, 0.1316, 0.25], ["O", "6h", 0.4913, 0.3882, 0.25], ["O", "12i", 0.0288, 0.7548, 0.6224]], "relaxed_in": "r²SCAN", "starting_structure": "a measured one from the Crystallography Open Database"}, "values": {"r²SCAN_gap_without_the_coupling_eV": 5.23, "r²SCAN_gap_with_the_coupling_eV": 5.19, "valence_top_at": "M", "conduction_bottom_at": "Γ", "valence_spin_splitting_meV": 0, "valence_spin_splitting_coefficient_α_eV_Å": 0, "conduction_spin_splitting_meV": 0, "conduction_spin_splitting_coefficient_α_eV_Å": 0}, "ground_state": {"method": "r²SCAN", "program": "dft", "energy_above_hull_meV_per_atom": 0, "magnetic_order": "none"}, "notes_on_the_results": {"notes": ["Without the coupling, neither edge is a threefold level that lies clear of the other bands, so no split-off energy is given."]}, "run_times": {"this_property": ["r²SCAN+SOC single point with band energies (30 atoms, 48 k-points, with a search for the band edges over many further k-points): 25 s on 16 vCPUs (AMD EPYC)."]}}